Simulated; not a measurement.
{"formula": "ZnIn2Te2Se2", "space_group": "C2", "property": "lattice thermal conductivity", "of": {"temperature_K": 300}, "method": {"name": "the phonons' Boltzmann equation with three-phonon, four-phonon and isotope scattering, and wave-like tunnelling between branches, on forces from r²SCAN+rVV10", "program": "The DFT code, phono3py 4.13 and FourPhonon 1.3, with our own scripts for the force constants", "known_error": "In our test of r²SCAN near 300 K on 44 crystals that are bonded in three dimensions, it lay typically 13% above single crystals' measured values and 50% above polycrystals', and one in ten was off by a factor of 2."}, "notes": ["Te and Se are ordered here on sites with like surroundings, over which a real sample may mix them at random. The conductivity is the ordered model's. Scattering by disorder is left out, so the disordered alloy's may be several times lower, above all where it mixes unlike masses.", "The conductivity is a mean over directions, for the perfect lattice as it is at 0 K, whether or not that survives to this temperature.", "The force constants were fitted to the forces in 206 randomly displaced supercells, with Born charges found by perturbation theory with r²SCAN.", "The strongest bonds set the cubic forces' share, which says little of a loosely held atom.", "The carriers' medians are weighted by the heat that each mode carries, and that of the free path needn't be the product of the other two. These medians follow whichever modes still carry the heat, so more scattering can raise them.", "Branches are counted from the lowest at each wavevector.", "The phonons' mesh has 1,638 wavevectors, and a listed mode's share of the heat is that of all its equivalent wavevectors together. The modes nearest Γ also stand for the longer waves that the mesh misses, so their shares, and those of the lowest frequencies, depend on the mesh.", "Tunnelling between branches is in the conductivity, and is left out of the shares of the heat and of the medians.", "The grains' walls are taken to scatter every phonon. The values by axis within one grain include tunnelling.", "An element's sites are numbered in the order in which the structure lists them.", "Wavevectors q are in the reciprocal axes of the conventional cell.", "The values leave out spin–orbit coupling.", "The remaining notes are on the crystal's structure and ground state.", "Without spin–orbit coupling, a narrow gap in r²SCAN+rVV10 of a compound of Sb, Te, Hg or Tl can be too wide as well as too narrow.", "With spin–orbit coupling a gap in r²SCAN+rVV10 is usually too narrow, so it needn't be nearer the real one than the gap without."], "values": {"conductivity_W_per_m_K": 4.2, "conductivity_by_axis_W_per_m_K": {"a": 4.9, "b": 3.9, "c": 4.2}, "principal_conductivities_W_per_m_K": [3.8, 3.9, 4.9], "isotopically_pure_conductivity_W_per_m_K": 4.2, "conductivity_in_100_nm_grains_W_per_m_K": 2.4, "conductivity_by_axis_within_one_100_nm_grain_W_per_m_K": {"a": 3.0, "b": 2.1, "c": 2.5}, "frequency_below_which_heat_is_carried_in_100_nm_grains_cm-1": {"50%": 38, "90%": 69}, "percent_of_heat_by_the_lowest_three_branches_in_100_nm_grains": 72, "lattice_thermal_diffusivity_mm2_per_s": 3.2, "isochoric_heat_capacity_MJ_per_m3_K": 1.32, "heat_carriers": {"median_free_path_nm": 66, "median_speed_km_per_s": 1.6, "median_lifetime_ps": 36, "percent_of_heat_capacity_that_carries_half_the_heat": 1.4}, "frequency_below_which_heat_is_carried_cm-1": {"50%": 31, "90%": 61}, "percent_of_heat_by_frequency_cm-1": {"0 to 10": 6, "10 to 20": 21, "20 to 30": 21, "30 to 40": 24, "40 to 50": 12, "50 to 60": 7, "60 to 70": 5, "70 to 80": 2, "over 80": 4}, "percent_of_heat_by_branch": {"1": 29, "2": 29, "3": 24, "4": 4, "5": 4, "6": 3, "7 to 21": 7}, "modes_that_carry_the_most_heat": [{"branch": 3, "at": "q = (0, 0, 1/13)", "equivalent_wavevectors": 2, "frequency_cm-1": 18, "speed_km_per_s": 2.9, "lifetime_ps": 160, "percent_of_heat": 1.6}, {"branch": 3, "at": "q = (0, 1/7, 0)", "equivalent_wavevectors": 2, "frequency_cm-1": 12, "speed_km_per_s": 2.9, "lifetime_ps": 230, "percent_of_heat": 1.5}, {"branch": 1, "at": "q = (1/9, 0, −1/13)", "equivalent_wavevectors": 2, "frequency_cm-1": 7, "speed_km_per_s": 1.9, "lifetime_ps": 380, "percent_of_heat": 1.5}, {"branch": 2, "at": "q = (1/9, 1/7, −1/13)", "equivalent_wavevectors": 4, "frequency_cm-1": 12, "speed_km_per_s": 2.4, "lifetime_ps": 130, "percent_of_heat": 1.3}, {"branch": 3, "at": "q = (1/9, 1/7, −1/13)", "equivalent_wavevectors": 4, "frequency_cm-1": 22, "speed_km_per_s": 3.6, "lifetime_ps": 58, "percent_of_heat": 1.3}, {"branch": 3, "at": "q = (1/9, 0, −1/13)", "equivalent_wavevectors": 2, "frequency_cm-1": 17, "speed_km_per_s": 3.7, "lifetime_ps": 95, "percent_of_heat": 1.3}, {"branch": 3, "at": "q = (1/9, 1/7, 0)", "equivalent_wavevectors": 4, "frequency_cm-1": 24, "speed_km_per_s": 3.2, "lifetime_ps": 62, "percent_of_heat": 1.2}, {"branch": 1, "at": "q = (1/9, 1/7, 0)", "equivalent_wavevectors": 4, "frequency_cm-1": 11, "speed_km_per_s": 1.7, "lifetime_ps": 190, "percent_of_heat": 1.1}], "heat_capacity_weighted_anharmonic_linewidth_percent_of_frequency": 1.0, "cubic_forces_at_classical_thermal_displacements_percent_of_harmonic": 20, "four_phonon_percent_of_heat_carrying_phonons_scattering": 11, "tunnelling_percent_of_conductivity": 1}, "structure": {"cell": {"a": 8.342, "b": 11.852, "c": 5.961, "beta": 134.11}, "sites": [["Zn", "2a", 0, 0, 0], ["In", "2a", 0, 0.4974, 0], ["In", "2b", 0, 0.235, 0.5], ["Te", "4c", 0.2069, 0.8595, 0.4769], ["Se", "4c", 0.2457, 0.623, 0.9719]], "relaxed_in": "r²SCAN+rVV10", "starting_structure": "a calculated one from the Open Quantum Materials Database"}, "ground_state": {"method": "r²SCAN+rVV10", "program": "dft", "energy_above_hull_meV_per_atom": 17, "magnetic_order": "none"}, "notes_on_the_results": {"notes": ["The direction of the lowest principal value lies 9° from the normal to a and b.", "The conductivity would be 14% higher without four-phonon scattering, and 1% lower in the relaxation-time approximation.", "Our own correction for the longest sound waves, which phono3py's mesh samples poorly, gives 9% of the conductivity.", "By the fitted force constants, the lowest optical mode at Γ is 55 cm⁻¹, moving the atoms mostly along a, with 36% of its kinetic energy on In (25% on In1 and 11% on In2), 35% on Te, 18% on Se and 11% on Zn; and the lowest mode of the waves that double the cell, at q = (0, 0, 1/2), is 25 cm⁻¹, with 47% of its kinetic energy on Te and 37% on In (24% on In2 and 13% on In1). Under 40 cm⁻¹ the fit can be off by tens of cm⁻¹, and can hide a weak instability. A mode can be low because its atoms are heavy, so these shares needn't show which atom is held most loosely.", "A separate calculation of its harmonic spectrum, by frozen waves, found no imaginary mode at its own wavevectors."]}, "run_times": {"this_property": ["Drawing of randomly displaced supercells: 2 s on 4 vCPUs (AMD EPYC).", "r²SCAN+rVV10 single point, 162 runs: from 6 s (35 atoms, 6 k-points) to 41 s (35 atoms, 16 k-points) on 16 vCPUs, summing to 36 min.", "r²SCAN+rVV10 single point, 48 runs (21 atoms): from 15 s (9 k-points) to 38 s (12 k-points) on 4 vCPUs, summing to 20 min.", "r²SCAN DFPT permittivity and Born charges with their ground state (7 atoms, 128 k-points, further k-points of its own for the field's response): 60 s on 16 vCPUs (AMD EPYC).", "phono3py and FourPhonon, phonon Boltzmann transport with three-phonon scattering and randomly sampled four-phonon processes, after a fit of force constants to given forces (7 atoms, 1,638 three-phonon q-points): 5.8 min on 16 vCPUs (AMD EPYC).", "Together these used 13 vCPU-hours."]}}